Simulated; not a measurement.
{"formula": "Be2B", "space_group": "Fm-3m", "property": "relaxed structure and ground state", "method": {"name": "r²SCAN", "program": "dft", "in_general": "The crystal is relaxed with density functional theory in a plane-wave PAW code, using r²SCAN, a meta-GGA functional, with spin. DFT starts from a learned potential's guess (PET-MAD or PET-OMat) where that lies near the starting structure, and from the starting structure too where the guess goes far. A few collinear magnetic orders are tried wherever a moment survives, and the relaxation keeps the starting symmetry unless such an order lowers it. All this is at 0 K, for perfectly ordered crystals, without zero-point energy, spin–orbit coupling, a Hubbard U or long-range dispersion forces."}, "structure": {"cell": {"a": 4.571}, "sites": [["Be", "8c", 0.25, 0.25, 0.25], ["B", "4a", 0, 0, 0]], "relaxed_in": "r²SCAN", "starting_structure": "a measured one from the Crystallography Open Database", "before_relaxation": {"space_group": "Fm-3m", "cell": {"a": 4.67}, "sites": [["Be", "8c", 0.25, 0.25, 0.25], ["B", "4a", 0, 0, 0]]}}, "values": {"volume_Å3_per_atom": 7.96, "density_g_per_cm3": 2.01, "formation_energy_eV_per_atom": 0.052, "cohesive_energy_eV_per_atom": 4.54, "band_gap_eV": 0.0, "magnetic_order": "none"}, "measured": ["Measured at an unlisted temperature: a = 4.670 Å (Wyckoff, Crystal Structures, volume 1, 1963; COD 9009052). The relaxed volume is 6.2% smaller."], "notes_on_the_results": {"notes": ["Relaxed Be₂B: space group Fm-3m, 3 atoms in the primitive cell, 7.96 Å³ per atom, 2.01 g/cm³", "Neighbours: Be has 4 B at 1.98 Å and 6 Be at 2.29 Å [BeB₄ tetrahedron]. B has 8 Be at 1.98 Å [BBe₈ cube].", "Formation energy: 0.052 eV per atom, from hcp Be (space group P6_3/mmc) and α-rhombohedral B (space group R-3m).", "Magnetism: no moments survive from a start with parallel spins.", "Band gap (r²SCAN): none, so it is a metal. The density of states at the Fermi level, averaged over about 0.1 eV, is 0.24 per eV per atom."]}, "run_times": {"this_calculation": ["r²SCAN single point, 3 runs (3 atoms): from 1 s (11×11×11 k-mesh, light settings) to 2 s (11×11×11 k-mesh, spin-polarised, light settings) on 4 vCPUs, summing to 5 s.", "r²SCAN relaxation, 2 runs (3 atoms, 4 steps): 3 s (12×12×12 k-mesh) and 4 s (21×21×21 k-mesh) on 4 vCPUs.", "r²SCAN single point with band energies (3 atoms, 12×12×12 k-mesh, bands at 256 k-points): 1 s on 4 vCPUs (AMD EPYC 9R45).", "Together these used 52 vCPU-seconds."]}}